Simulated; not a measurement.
{"formula": "La5PdIn4", "space_group": "P4/mmm", "property": "plasma frequency and Fermi velocity", "method": {"name": "r²SCAN", "program": "The DFT code and BoltzTraP2 26.3.1", "known_error": "In our tests on 28 metals, its plasma frequencies missed the measured ones by 13% in the median and were mostly too high, most of all in the magnets Fe and FeSn, at 1.7 and 2.6 times the measured."}, "notes": ["BoltzTraP2 interpolated the bands from 497 irreducible k-points. The sums over the Fermi surface are at 300 K, without spin–orbit coupling. The plasma frequency is Drude's, unscreened. All electrons are taken to have one mean free path λ, which isn't calculated. Correlations that make electrons heavier are left out."], "structure": {"cell": {"a": 3.702, "c": 21.559}, "sites": [["La", "1a", 0, 0, 0], ["La", "2g", 0, 0, 0.2083], ["La", "2g", 0, 0, 0.4175], ["Pd", "1d", 0.5, 0.5, 0.5], ["In", "2h", 0.5, 0.5, 0.104], ["In", "2h", 0.5, 0.5, 0.3118]], "relaxed_in": "r²SCAN", "starting_structure": "a calculated one from the Alexandria database"}, "values": {"plasma_frequency_eV": 3.27, "rms_fermi_velocity_1e5_m_per_s": 4.13, "resistivity_times_mean_free_path_1e-16_ohm_m2": 21.7, "lowest_plasma_frequency_eV": 2.65, "highest_plasma_frequency_eV": 3.54, "resistivity_times_mean_free_path_along_best_axis_1e-16_ohm_m2": 18.1, "resistivity_times_mean_free_path_along_worst_axis_1e-16_ohm_m2": 36.5}, "ground_state": {"method": "r²SCAN", "program": "dft", "energy_above_hull_meV_per_atom": 48, "magnetic_order": "none"}, "notes_on_the_results": {"notes": ["The plasma frequency is 3.54 eV in the ab plane and 2.65 along c, with a root mean square of 3.27. On their own k-mesh, these sums have 0.71 states per eV and atom at the Fermi level.", "The resistivity times λ is 18.1 × 10⁻¹⁶ Ω m² in the ab plane and 36.5 along c, with a harmonic mean of 21.7."]}, "run_times": {"this_property": ["r²SCAN single point with band energies (10 atoms, 144 k-points, bands at 45 k-points): 26 s on 4 vCPUs (AMD EPYC).", "r²SCAN single point with band energies, 6 runs (10 atoms, 144 k-points): from 14 s (bands at 84 k-points) to 30 s (bands at 497 k-points) on 16 vCPUs (AMD EPYC), summing to 2.4 min.", "BoltzTraP2, band interpolation and Boltzmann transport, 4 runs (10 atoms, 10 bands): from 6 s (45 irreducible k-points) to 7 s (497 irreducible k-points) on 4 vCPUs (AMD EPYC), summing to 25 s.", "Together these used 41 vCPU-minutes."]}}